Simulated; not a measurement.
{"formula": "TaRh6Ga5", "space_group": "Cmmm", "property": "electric field gradients and quadrupole couplings", "method": {"name": "r²SCAN", "program": "dft", "known_error": "In our tests on 74 crystals, 83 quadrupole couplings of various elements lay typically 10% from the measured ones, and within 25% four times in five, though small ones can be far off."}, "notes": ["The gradients are for atoms at rest. Vzz is the tensor's principal value of largest size. A coupling is the size of eQVzz/h, for the isotope's tabulated quadrupole moment Q (Stone, IAEA, INDC(NDS)-0833, 2021). A site's number counts its element's sites in the structure's order.", "Spin–orbit coupling is left out, which can move the gradients at and beside Ta. In our tests it moved some heavy elements' by next to nothing, and Bi's in Bi₂Se₃ by over half."], "caution": "Some of these results are doubtful; see the notes after them.", "values": {"sites": {"Ta": {"Vzz_1e21_V_per_m2": -4.52, "asymmetry": 0.43, "isotope": "181Ta", "quadrupole_coupling_size_MHz": 346, "highest_NQR_line_MHz": 72.8}, "Rh1": {"Vzz_1e21_V_per_m2": 1.62, "asymmetry": 0.1}, "Rh2": {"Vzz_1e21_V_per_m2": 4.79, "asymmetry": 0.07}, "Ga1": {"Vzz_1e21_V_per_m2": -4.23, "asymmetry": 0.1, "Vzz_axis": "along c", "isotope": "69Ga", "quadrupole_coupling_size_MHz": 17.5, "highest_NQR_line_MHz": 8.76}, "Ga2": {"Vzz_1e21_V_per_m2": -0.75, "asymmetry": 0.09, "Vzz_axis": "along c", "isotope": "69Ga", "quadrupole_coupling_size_MHz": 3.09, "highest_NQR_line_MHz": 1.55}, "Ga3": {"Vzz_1e21_V_per_m2": -2.32, "asymmetry": 0.49, "Vzz_axis": "along c", "isotope": "69Ga", "quadrupole_coupling_size_MHz": 9.58, "highest_NQR_line_MHz": 4.98}}}, "structure": {"cell": {"a": 4.139, "b": 12.313, "c": 6.591}, "sites": [["Ta", "2a", 0, 0, 0], ["Rh", "4l", 0, 0.5, 0.2552], ["Rh", "8n", 0, 0.1679, 0.2516], ["Ga", "2d", 0, 0, 0.5], ["Ga", "4i", 0, 0.3332, 0], ["Ga", "4j", 0, 0.3357, 0.5]], "relaxed_in": "r²SCAN", "starting_structure": "a calculated one from the Alexandria database"}, "ground_state": {"method": "r²SCAN", "program": "dft", "energy_above_hull_meV_per_atom": 24, "magnetic_order": "none"}, "notes_on_the_results": {"notes": ["By Löwdin's projections, Ga1's p orbital along the axis of Vzz holds 0.87 electrons, and the two across it 0.70 each on average; Ga2's p orbital along the axis of Vzz holds 0.76 electrons, and the two across it 0.76 each on average; Ga3's p orbital along the axis of Vzz holds 0.77 electrons, and the two across it 0.72 each on average. These counts move charge from anions to cations, so they compare only between sites with like neighbours, and to about 0.03 electron. In our tests an imbalance of under 0.2 electron followed the gradient poorly.", "At Ta, Rh1 and Rh2, a coarser mesh of k-points may change the gradient by up to a quarter, or by 0.04 × 10²¹ V/m² where it is small."]}, "run_times": {"this_property": ["r²SCAN single point with electric field gradients (12 atoms, 1,152 k-points): 19 s on 16 vCPUs (AMD EPYC).", "r²SCAN single point with electric field gradients (12 atoms, 480 k-points): 29 s on 4 vCPUs (AMD EPYC).", "r²SCAN single point (12 atoms, 480 k-points): 47 s on 4 vCPUs (AMD EPYC).", "Together these used 10 vCPU-minutes."]}}